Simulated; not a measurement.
{"subject": "A step of wet etching: the Ga–P bond of Ga(OH)₂(H₂O)–PH₂, attacked in water by water, with no further water molecules", "context": "The cluster is a free molecule that stands for one site of GaP, with no lattice to hold it. A metal starts with at most four neighbours here, fewer than it has in many solids, and so may react far more easily than its film. Its levels include its uptake of water, which is taken to be fast, so they aren't like for like with a nonmetal's. It can take up only the case's own few waters, which it shares with any second metal, so it may still have too few. The etchant is met in rinses and every aqueous bath. Clusters and etchants are crossed systematically, so this needn't be a workable etch, and one step's rate isn't a film's etch rate.", "cluster_smiles": "[OH][Ga:1]([OH])(<-[OH2])[PH2:2]", "etchant_smiles": "[OH2:3]", "numbered_atoms": "1 is the centre, 2 leaves it, and 3 or an atom like it attacks. Protons on N, O, S and halogens are free to move, so the names are of the starting forms.", "total_charge": 0, "method": {"search": "A learned potential (OrbMol-v2), with a correction for the solvent that we fitted to DFT, searched at random for the complexes, intermediates and saddles, with protons passing directly or by way of the other molecules. It kept only paths on which the named etchant breaks the named bond, though a water may bind the centre too, and which leave the cluster's other bonds whole. So an attack by another of the molecules, on another bond or on a capping group may be faster. Most of that search ran on a quicker network that we taught to copy the potential, which then refined the lowest. A second search tried more of the waters on each metal, and other ways of sharing them and their protons, at the minima and saddles of the likelier paths, and a third did so again at those that then seemed to decide the barrier. DFT converged those that seemed clearly lower, and ωB97M-V chose among them. B3LYP-D4 binds each of a metal's ligands about 10 kJ/mol more weakly than ωB97M-V. That, and its liking for H₃O⁺, were then allowed for in choosing those forms, the paths and the side wells. All structures are closed shells, so no path by way of radicals, or of the solid's own electrons and holes, was searched.", "structures_and_vibrations": "B3LYP-D4 in PySCF, in a C-PCM continuum of water with SMD's radii (but at least 2 Å for metals), then converged the lowest candidates, followed each saddle downhill to both its ends by relaxations in short steps, and gave the vibrations, by differences of its forces. Its basis is def2-SVP on H to F, and def2-TZVP on heavier atoms without the main groups' f functions, with diffuse functions on N, chalcogens and halogens. Every structure, vibration and energy here is from DFT or beyond. ", "energies": "Final energies are single points by PySCF, in the def2-TZVPD basis with density fitting, in SMD's continuum of water at 25 °C, with SMD18's radii for Br and I and at least 2 Å for each metal. Elements past Kr have def2's scalar-relativistic core potentials, and there is no other relativity, no spin–orbit coupling and no counterpoise correction. The second continuum is C-PCM, with 1.2 times the van der Waals radii (1.32 Å for H, and at least 2.4 Å for metals) and no surface tensions. The values in a vacuum are on the same structures. There most ions with two or more negative charges don't bind their last electrons, which only the basis holds in. CCSD(T) is a composite estimate of its basis limit in a vacuum, with ωB97M-V's solvation energy added: Hartree–Fock in quadruple zeta, MP2's correlation extrapolated from triple and quadruple zeta (both by PySCF), and Psi4's DLPNO-CCSD(T) less its local MP2 in triple zeta, with its normal cut-offs, but for a tight one on pairs and looser ones on triples. The bases are jun-cc-pV(n+d)Z for H, B to F and Al to Cl, cc-pwCVnZ for the d block, and aug-cc-pwCVnZ less its highest diffuse shell for the heavier p block, with core potentials from Cu on. The d block's outer cores and the heavier p block's d shells are correlated, and other cores are frozen. On 14 small reactions of ours, the local approximation was 0.014 eV (0.6% of their mean size) from canonical CCSD(T) on average, and at most 0.04 eV (3%), and bound every complex a little too weakly.", "charges_and_bond_orders": "Charges, Wiberg's bond orders (both in intrinsic atomic orbitals) and frontier levels are ωB97M-V's in SMD. Atoms are numbered by their lines in that point's own structure, and angles are in degrees.", "free_energies": "A free energy adds to each method's energy the zero-point and thermal terms of a rigid rotor and harmonic oscillator, with Grimme's free-rotor entropy for soft modes, at 1 mol/L. Each state is the lowest arrangement that was found for it, with no symmetry number or entropy of conformers, so values are for one bond. Changes of conformer and of hydrogen bonds, the moves of protons away from an intermediate's centre or within the reactants' and products' complexes, and a metal's uptake of water are all taken to be fast.", "barriers_and_rates": "The barrier is the largest rise in free energy along the path, from the separate reactants, their complex, or any intermediate that is reached before that rise's top. B3LYP-D4, with estimated thermal terms, judges which minima off the path are so reached. But where such a minimum seemed deep enough to raise the barrier, and its way in lay within about 30 kJ/mol of that top, ωB97M-V at 25 °C settles it for all methods. Every method's barrier is along the path that is lowest by ωB97M-V, which needn't be its own lowest. Rates are Eyring's, with no tunnelling or recrossing. The continuum is that of pure water at 25 °C at every temperature, which is a rough stand-in for a hot or concentrated bath, and its own entropy is counted in the energy. Bringing molecules together costs a gas's entropy here, so a barrier from the separate reactants probably grows too fast with temperature, by roughly 15 kJ/mol in 100 K, and these rates give no reliable activation energy."}, "known_errors": "These calculations missed their check against measurements, in every method. On 31 measured rates of molecules in water, ωB97M-V's barriers are 13 kJ/mol (17%) off on average, which is over a hundredfold in rate. It orders 49 of 53 clearly different pairs of molecules' rates rightly, but its differences are about as far off as the measured ones are large. Against 19 etch rates of Si, Ge and their compounds, each taken as one site's barrier, it's 27 kJ/mol (30%) off, and orders only 16 of 21 clear pairs rightly, so it doesn't predict selectivities. Its 22 activation energies are 30 kJ/mol (51%) too low on average. No molecule tested an oxidation, fluoride's attack on Si, or any bond of Si or Ge but Si–O, and nothing tested HfO₂, ZrO₂, a low-k film or any III–V compound but AlN. For metals, ωB97M-V's barriers are 15 kJ/mol (29%) too low on average for eight exchanges on dissolved Al and Ga. Against nine etch rates of metals' oxides they are 44 (54%) too low, and order only 8 of 14 clear pairs rightly. In our own tests, three new searches in place of the one, with an earlier and less thorough way of following them up, moved 102 barriers by 4 kJ/mol (6%) on average, 13 of them by over 10, and by at most 26. Converging and vibrating the structures again in a triple-zeta basis on every atom moved 21 smaller cases' barriers by 1.2 kJ/mol (1.4%) on average, and by at most 4. The forces leave out the grid's response. Adding it, on a finer grid, moved 34 structures' free energies by 0.3 kJ/mol on average (0.4% of a typical barrier), and by at most 3.", "separate_reactants": {"about": "The zero of every level is the cluster alone at 1 mol/L, and the etchant together with its waters at 55.3 mol/L, each in the continuum. Its metal has taken up no more water there, so the other levels include any that it then binds.", "cluster": {"centre": "Ga2", "centre's_charge": 1.12, "centre's_neighbours": [{"atoms": "Ga2–P5", "group": "PH₂, which leaves", "length_ang": 2.334, "bond_order": 0.93, "charge": -0.23}, {"atoms": "Ga2–O1", "group": "OH", "length_ang": 1.851, "bond_order": 0.69, "charge": -0.94, "hydrogen_bonds_accepted": 0, "angle_from_the_leaving_atom": 122}, {"atoms": "Ga2–O3", "group": "OH", "length_ang": 1.849, "bond_order": 0.69, "charge": -0.94, "hydrogen_bonds_accepted": 0, "angle_from_the_leaving_atom": 123}, {"atoms": "Ga2–O4", "group": "OH₂", "length_ang": 2.085, "bond_order": 0.33, "charge": -0.68, "hydrogen_bonds_accepted": 0, "angle_from_the_leaving_atom": 106}], "highest_filled_eV": -9.185, "lowest_empty_eV": 0.52}, "etchant_with_its_waters": {"molecules": "H₂O", "highest_filled_eV": -11.678}}, "mechanism": "hydrolysis, in which the metal's uptake of water isn't counted as a step of its own", "lowest_path_found": [{"point": "the reactants' complex", "molecules": "GaH₆PO₃ + H₂O", "free_energy_at_25_C_kJ_per_mol": {"ωB97M-V": 4.7, "PBE0-D3(BJ)": -0.1, "r²SCAN-D4": -2.0, "LC-ωPBE-D3(BJ)": 6.2, "CCSD(T)": 7.8, "ωB97M-V in C-PCM": -2.8}, "energy_without_thermal_terms_by_ωB97M-V_kJ_per_mol": -31.0, "centre": "Ga2", "centre's_charge": 1.12, "centre's_neighbours": [{"atoms": "Ga2–P5", "group": "PH₂, which leaves", "length_ang": 2.334, "bond_order": 0.94, "charge": -0.23}, {"atoms": "Ga2–O1", "group": "OH", "length_ang": 1.852, "bond_order": 0.69, "charge": -0.94, "hydrogen_bonds_accepted": 0, "angle_from_the_leaving_atom": 121}, {"atoms": "Ga2–O3", "group": "OH", "length_ang": 1.872, "bond_order": 0.64, "charge": -0.9, "hydrogen_bonds_accepted": 1, "angle_from_the_leaving_atom": 123}, {"atoms": "Ga2–O6", "group": "OH₂", "length_ang": 2.049, "bond_order": 0.37, "charge": -0.7, "hydrogen_bonds_accepted": 0, "angle_from_the_leaving_atom": 106}]}, {"point": "saddle 1", "what": "Between the two ends of its descents, H9 moves from O4 to P5 and H14 moves from O6 to O4.", "unstable_mode_per_cm": "1260i", "that_mode_mostly_changes": ["O4–H9", "P5–H9"], "free_energy_at_25_C_kJ_per_mol": {"ωB97M-V": 87.4, "PBE0-D3(BJ)": 69.1, "r²SCAN-D4": 62.3, "LC-ωPBE-D3(BJ)": 74.0, "CCSD(T)": 92.4, "ωB97M-V in C-PCM": 82.3}, "energy_without_thermal_terms_by_ωB97M-V_kJ_per_mol": 64.8, "centre": "Ga2", "centre's_charge": 1.17, "centre's_neighbours": [{"atoms": "Ga2–P5", "group": "PH₂, which leaves", "length_ang": 2.381, "bond_order": 0.75, "charge": -0.05}, {"atoms": "Ga2–O1", "group": "OH", "length_ang": 1.855, "bond_order": 0.68, "charge": -0.95, "hydrogen_bonds_accepted": 0, "angle_from_the_leaving_atom": 118}, {"atoms": "Ga2–O3", "group": "OH", "length_ang": 1.855, "bond_order": 0.68, "charge": -0.95, "hydrogen_bonds_accepted": 0, "angle_from_the_leaving_atom": 117}, {"atoms": "Ga2–O6", "group": "OH", "length_ang": 1.91, "bond_order": 0.56, "charge": -0.89, "hydrogen_bonds_accepted": 1, "angle_from_the_leaving_atom": 96}], "other_changing_bonds": [{"atoms": "O4–H9", "length_ang": 1.266, "bond_order": 0.37}, {"atoms": "O4–H14", "length_ang": 1.035, "bond_order": 0.65}, {"atoms": "P5–H9", "length_ang": 1.687, "bond_order": 0.54}, {"atoms": "O6–H14", "length_ang": 1.54, "bond_order": 0.19}]}, {"point": "intermediate 1", "what": "an intermediate with the bond whole, and no new group other than water on the metal", "molecules": "GaH₆PO₃ + H₂O", "free_energy_at_25_C_kJ_per_mol": {"ωB97M-V": 18.0, "PBE0-D3(BJ)": 13.9, "r²SCAN-D4": 9.8, "LC-ωPBE-D3(BJ)": 5.8, "CCSD(T)": 17.2, "ωB97M-V in C-PCM": 15.1}, "energy_without_thermal_terms_by_ωB97M-V_kJ_per_mol": -3.0, "centre": "Ga2", "centre's_charge": 1.23, "centre's_neighbours": [{"atoms": "Ga2–P5", "group": "PH₃, which leaves", "length_ang": 2.455, "bond_order": 0.6, "charge": 0.28}, {"atoms": "Ga2–O1", "group": "OH", "length_ang": 1.855, "bond_order": 0.64, "charge": -0.9, "hydrogen_bonds_accepted": 1, "angle_from_the_leaving_atom": 106}, {"atoms": "Ga2–O3", "group": "OH", "length_ang": 1.845, "bond_order": 0.69, "charge": -0.94, "hydrogen_bonds_accepted": 0, "angle_from_the_leaving_atom": 107}, {"atoms": "Ga2–O4", "group": "OH", "length_ang": 1.84, "bond_order": 0.7, "charge": -0.94, "hydrogen_bonds_accepted": 0, "angle_from_the_leaving_atom": 108}]}, {"point": "saddle 2", "what": "Between the two ends of its descents, Ga2–P5 breaks.", "unstable_mode_per_cm": "41i", "that_mode_mostly_changes": ["Ga2–P5"], "free_energy_at_25_C_kJ_per_mol": {"ωB97M-V": 12.2, "PBE0-D3(BJ)": 20.4, "r²SCAN-D4": 10.9, "LC-ωPBE-D3(BJ)": 13.3, "CCSD(T)": 17.2, "ωB97M-V in C-PCM": 9.0}, "energy_without_thermal_terms_by_ωB97M-V_kJ_per_mol": -8.5, "note": "By ωB97M-V, with the thermal terms, it lies under a neighbouring minimum, and so is no barrier from that side.", "centre": "Ga2", "centre's_charge": 1.29, "centre's_neighbours": [{"atoms": "Ga2–P5", "group": "PH₃, which leaves", "length_ang": 3.103, "bond_order": 0.23, "charge": 0.13}, {"atoms": "Ga2–O1", "group": "OH", "length_ang": 1.84, "bond_order": 0.69, "charge": -0.94, "hydrogen_bonds_accepted": 0, "angle_from_the_leaving_atom": 88}, {"atoms": "Ga2–O3", "group": "OH", "length_ang": 1.843, "bond_order": 0.68, "charge": -0.94, "hydrogen_bonds_accepted": 0, "angle_from_the_leaving_atom": 87}, {"atoms": "Ga2–O4", "group": "OH₂", "length_ang": 2.061, "bond_order": 0.34, "charge": -0.68, "hydrogen_bonds_accepted": 0, "angle_from_the_leaving_atom": 177}, {"atoms": "Ga2–O6", "group": "OH", "length_ang": 1.843, "bond_order": 0.67, "charge": -0.94, "hydrogen_bonds_accepted": 0, "angle_from_the_leaving_atom": 83}]}, {"point": "the products' complex", "molecules": "GaH₅O₄ + H₃P", "free_energy_at_25_C_kJ_per_mol": {"ωB97M-V": 6.2, "PBE0-D3(BJ)": 10.9, "r²SCAN-D4": 4.6, "LC-ωPBE-D3(BJ)": 5.0, "CCSD(T)": 7.1, "ωB97M-V in C-PCM": 4.5}, "energy_without_thermal_terms_by_ωB97M-V_kJ_per_mol": -13.8, "centre": "Ga2", "centre's_charge": 1.39, "centre's_neighbours": [{"atoms": "Ga2–P5", "group": "PH₃, which leaves", "length_ang": 4.139, "bond_order": 0, "charge": 0.07}, {"atoms": "Ga2–O1", "group": "OH", "length_ang": 1.836, "bond_order": 0.69, "charge": -0.94, "hydrogen_bonds_accepted": 0}, {"atoms": "Ga2–O3", "group": "OH", "length_ang": 1.832, "bond_order": 0.71, "charge": -0.94, "hydrogen_bonds_accepted": 0}, {"atoms": "Ga2–O4", "group": "OH", "length_ang": 1.833, "bond_order": 0.7, "charge": -0.94, "hydrogen_bonds_accepted": 0}, {"atoms": "Ga2–O6", "group": "OH₂", "length_ang": 2.021, "bond_order": 0.36, "charge": -0.68, "hydrogen_bonds_accepted": 0}]}], "barrier": {"at_25_C_kJ_per_mol": {"ωB97M-V": 87.4, "PBE0-D3(BJ)": 69.3, "r²SCAN-D4": 64.3, "LC-ωPBE-D3(BJ)": 74.0, "CCSD(T)": 92.4, "ωB97M-V in C-PCM": 85.2}, "range_over_the_methods_kJ_per_mol": 28.1, "that_range_as_percent_of_ωB97M-V's_barrier": 32, "by_ωB97M-V_it_runs": "from the separate reactants to saddle 1", "its_parts_by_ωB97M-V_kJ_per_mol": {"energy_in_a_vacuum": 40.2, "the_continuum": 24.6, "zero_point_energy": -4.3, "thermal_enthalpy": -4.4, "minus_T_times_entropy": 31.3}, "the_same_rise_by_the_structures'_B3LYP-D4_kJ_per_mol": 72.3}, "rates": [{"celsius": 25, "barrier_by_ωB97M-V_kJ_per_mol": 87.4, "log10_of_the_rate_per_second_in_pure_water": {"ωB97M-V": -2.5, "PBE0-D3(BJ)": 0.7, "r²SCAN-D4": 1.5, "LC-ωPBE-D3(BJ)": -0.2, "CCSD(T)": -3.4, "ωB97M-V in C-PCM": -2.1}}, {"celsius": 80, "barrier_by_ωB97M-V_kJ_per_mol": 93.2, "log10_of_the_rate_per_second_in_pure_water": {"ωB97M-V": -0.9, "PBE0-D3(BJ)": 1.8, "r²SCAN-D4": 2.8, "LC-ωPBE-D3(BJ)": 1.1, "CCSD(T)": -1.7, "ωB97M-V in C-PCM": -0.2}}, {"celsius": 160, "barrier_by_ωB97M-V_kJ_per_mol": 101.6, "log10_of_the_rate_per_second_in_pure_water": {"ωB97M-V": 0.7, "PBE0-D3(BJ)": 2.9, "r²SCAN-D4": 3.7, "LC-ωPBE-D3(BJ)": 2.3, "CCSD(T)": 0.1, "ωB97M-V in C-PCM": 1.3}}], "net_reaction": {"about": "That bond's reaction with the neutral reagent, between separate molecules in the continuum with no explicit water, each at 1 mol/L but for water, which is pure. Against eight measured equilibria, ωB97M-V's net reactions are 28 kJ/mol (109%) too favourable for the four in which HF replaces a borate's OH, and 6 (47%) off on average for the rest.", "smiles": "O + [OH][Ga]([OH])(<-[OH2])[PH2] >> P + [OH][Ga]([OH])([OH])<-[OH2]", "free_energy_at_25_C_kJ_per_mol": {"ωB97M-V": -19.5, "PBE0-D3(BJ)": -9.1, "r²SCAN-D4": -17.5, "LC-ωPBE-D3(BJ)": -17.4, "CCSD(T)": -17.9, "ωB97M-V in C-PCM": -21.0}, "energy_without_thermal_terms_by_ωB97M-V_kJ_per_mol": -0.2}, "starts_in_the_search": 14418, "series": ["Ga(OH)₂(H₂O) bound to an element of group V, in which what changes is the group that leaves", "M(OH)₂(H₂O)–PH₂, in which what changes is the element M", "Ga(OH)₂(H₂O)–PH₂ with each etchant"], "structures_ang": {"the separate cluster": ["O -1.151 -0.376 1.801", "Ga -0.416 0.372 0.276", "O -0.012 2.095 0.812", "O 1.518 -0.405 0.326", "P -1.247 -0.120 -1.848", "H -1.547 -1.241 1.620", "H 0.282 2.644 0.070", "H 1.588 -1.322 0.006", "H 1.930 -0.399 1.209", "H -0.044 0.250 -2.509", "H -0.902 -1.498 -1.764"], "the reactants' complex": ["O -2.227 0.255 0.579", "Ga -0.700 0.034 -0.446", "O 0.087 -1.519 0.239", "O 1.872 -0.412 1.916", "P -0.679 0.579 -2.715", "O 0.586 1.355 0.449", "H -2.824 0.911 0.189", "H 0.511 -2.040 -0.459", "H 1.273 -1.017 1.400", "H 1.599 -0.503 2.842", "H -1.388 -0.593 -3.100", "H 0.604 0.005 -2.936", "H 1.139 0.859 1.128", "H 0.147 2.087 0.914"], "saddle 1": ["O 0.468 2.201 1.620", "Ga 0.757 0.731 0.527", "O 2.606 0.598 0.466", "O -1.325 -1.071 -1.752", "P -0.461 -1.261 0.995", "O 0.033 1.017 -1.217", "H -0.476 2.343 1.782", "H 2.889 -0.187 -0.025", "H -1.126 -1.406 -0.548", "H -2.269 -0.856 -1.849", "H 0.393 -2.276 1.466", "H -1.339 -1.081 2.079", "H 0.661 1.421 -1.834", "H -0.810 -0.174 -1.710"], "intermediate 1": ["O 0.322 -1.514 1.007", "Ga 1.102 -0.025 0.222", "O 2.579 -0.325 -0.842", "O 1.425 1.167 1.587", "P -0.634 0.947 -1.216", "O -2.376 -1.065 1.090", "H -1.402 -1.246 1.085", "H 2.373 -0.924 -1.575", "H 0.471 -2.315 0.481", "H 1.781 2.005 1.256", "H -0.178 1.913 -2.130", "H -1.315 0.035 -2.040", "H -1.677 1.613 -0.552", "H -2.471 -0.264 1.626"], "saddle 2": ["O 1.020 1.324 1.182", "Ga -0.376 0.621 0.210", "O -0.494 0.857 -1.614", "O -1.590 2.215 0.689", "P 1.417 -1.842 -0.383", "O -1.419 -0.642 1.054", "H 1.833 0.810 1.071", "H 0.098 0.258 -2.091", "H -2.530 2.086 0.474", "H -1.339 3.067 0.294", "H 0.699 -2.935 -0.928", "H 1.876 -2.519 0.774", "H -1.787 -1.276 0.421", "H 2.593 -2.024 -1.153"], "the products' complex": ["O 1.160 0.541 1.669", "Ga -0.590 0.041 1.434", "O -1.915 0.615 2.561", "O -0.812 -1.753 1.127", "P 1.166 -0.419 -2.286", "O -1.032 0.971 -0.305", "H 1.242 1.486 1.870", "H -1.755 1.517 2.877", "H -0.121 -2.100 0.544", "H -0.444 0.650 -1.039", "H 2.449 0.143 -2.503", "H 0.979 -0.901 -3.605", "H -1.948 0.849 -0.612", "H 1.621 -1.642 -1.734"]}, "run_times": ["search by a learned potential (OrbMol-v2) plus a model of solvation, 4 runs (11 to 14 atoms): 83 to 803 s each on 16 vCPUs (AMD EPYC).", "convergence of saddles, with the descents to their ends, by B3LYP-D4 in C-PCM water, in PySCF, 2 runs (14 atoms): 403 to 448 s each on 4 vCPUs (AMD EPYC).", "relaxation of the lowest candidates by B3LYP-D4 in C-PCM water, in PySCF, 7 runs (3 to 14 atoms): 14 to 245 s each on 4 vCPUs (AMD EPYC, Intel Xeon).", "vibrations by B3LYP-D4 in C-PCM water, in PySCF, 5 runs (14 atoms): 104 to 158 s each on 16 vCPUs (AMD EPYC, Intel Xeon).", "def2-TZVPD single points in PySCF, in four functionals in SMD water, and in ωB97M-V also in C-PCM and a vacuum, 9 runs (3 to 14 atoms): 18 to 162 s each on 4 vCPUs (AMD EPYC, Intel Xeon).", "vibrations by B3LYP-D4 in C-PCM water, in PySCF, 4 runs (3 to 11 atoms): 7 to 197 s each on 4 vCPUs (AMD EPYC).", "search by a learned potential (OrbMol-v2) plus a model of solvation, 3 runs (3 to 10 atoms): 10 to 220 s each on 4 vCPUs (AMD EPYC)."]}